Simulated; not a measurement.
{"material": "Ag(001) on TaN(10−10) (tungsten carbide structure)", "family": "metal films on conducting carbides and nitrides", "design": {"metal": "Ag(001)", "substrate": "theta-TaN(10-10)"}, "interface": "Ag(001) on TaN(10−10) (tungsten carbide structure)", "metal_structure": "fcc", "model": "A clean film on a clean face, at 0 K. It is strained to a common cell with at least six of its atoms to a layer, and never to a smaller one or a multiple of that, even where the two lattices match, so it usually meets the face at many different sites. The work of adhesion is the work to part them, or twice the metal's surface energy if that is less. The contact angle follows from it by the Young–Dupré equation.", "method": "r²SCAN+rVV10 with PAW at 450 eV, in the DFT code. The learned potential PET-MAD searched for the face's reconstruction and the film's placing, and DFT relaxed the lowest that it found, with the ceramic's lower half held and the film's outer layers rigid. There is no dipole correction. Each material's crystal and surface energy, and an insulator's band edges, were calculated once beforehand, and aren't among this design's timed runs.", "check_against_measurements": {"summary": "The work of adhesion was compared with published wetting, mostly read at second hand (Samsonov 1980, Xiao 1996, Nicholas 1998, Frage 2002, and others). Nearly all is of liquid drops, whose works were divided by 0.78, the median ratio of the liquids' measured tensions to the calculated surface energies. Only six pairs on these crystals were scored, too few for a verdict. Changes between Ag, Cu, Co and Ni on TiN were 0.89 J/m² off, against 1.68 for predicting none. The one change of substrate was 2.7 J/m² off, against a single doubtful angle for Co on ZrN, so the least change is supported only for a change of metal. On TiN and TiC, Ag, Cu, Co and Sn came out 0.5 to 1.2 J/m² too high. Pairs that reacted in the laboratory or were disputed were left out, though some are allowed here, such as Co on TiC. The angle was not scored, and the height is unchecked. Those six are all on the rock salt structure. Two that were found later, Cu on Mo₂C and Ag on Ti₂SnC, were missed by 0.1 and 0.2 J/m². The second was calculated to wet fully, so its value is just twice silver's surface energy. The other structures are unchecked, as are films of Sb, Bi and compounds.", "properties": {"work of adhesion": {"bar": "missed, with an error in a change of 1.30 J/m² where at most 0.45 was allowed, on 4 independent changes where 8 were needed", "least_change_taken_as_resolved": "1.5 J/m²"}}}, "work_of_adhesion_J_per_m2": 1.39, "work_to_part_J_per_m2": 1.39, "work_to_part_before_sides_relax_J_per_m2": 1.46, "work_to_part_by_PET_MAD_J_per_m2": 0.65, "given_back_as_sides_relax_J_per_m2": {"film": 0.02, "ceramic": 0.05}, "contact_angle_degrees": 86, "metal_surface_energy_J_per_m2": 1.29, "ceramic_surface_energy_mean_of_both_faces_J_per_m2": 2.44, "first_layer_above_highest_ceramic_atom_angstrom": 2.24, "first_layer_to_nearest_ceramic_atom": {"Ag–Ta": {"least_angstrom": 3.04, "mean_angstrom": 3.16, "film_atoms": 11, "film_atoms_near_the_least": 10, "near_means_within_angstrom": 0.35}, "Ag–N": {"least_angstrom": 2.25, "mean_angstrom": 2.52, "film_atoms": 11, "film_atoms_near_the_least": 7, "near_means_within_angstrom": 0.35}}, "in_the_top_angstrom_of_a_cell_of_the_bare_face": "1 N and 1 Ta", "area_angstrom2": 92.8, "film_principal_strains": [0.0483, -0.0307], "angle_as_laid_between_film_shortest_in_plane_bond_and_face_shortest_repeat_degrees": 38.4, "k_mesh": [4, 2, 1], "crystals": ["TaN is indexed in P-6m2, with a = 2.930 Å, c = 2.880 Å, as DFT relaxed it. It started from the Crystallography Open Database's entry 1538016, which PET-MAD relaxed first."], "structure_relaxed_by_PET_MAD": {"cell_angstrom": [[-5.86, 2.88, 0.0], [-8.789, -11.52, 0.0], [0.0, 0.0, 28.052]], "elements": ["Ta", "Ta", "Ta", "Ta", "Ta", "Ta", "Ta", "Ta", "Ta", "Ta", "Ta", "N", "N", "N", "N", "N", "N", "N", "N", "N", "N", "N", "Ta", "Ta", "Ta", "Ta", "Ta", "Ta", "Ta", "Ta", "Ta", "Ta", "Ta", "N", "N", "N", "N", "N", "N", "N", "N", "N", "N", "N", "Ta", "Ta", "Ta", "Ta", "Ta", "Ta", "Ta", "Ta", "Ta", "Ta", "Ta", "N", "N", "N", "N", "N", "N", "N", "N", "N", "N", "N", "Ta", "Ta", "Ta", "Ta", "Ta", "Ta", "Ta", "Ta", "Ta", "Ta", "Ta", "N", "N", "N", "N", "N", "N", "N", "N", "N", "N", "N", "Ag", "Ag", "Ag", "Ag", "Ag", "Ag", "Ag", "Ag", "Ag", "Ag", "Ag", "Ag", "Ag", "Ag", "Ag", "Ag", "Ag", "Ag", "Ag", "Ag", "Ag", "Ag", "Ag", "Ag", "Ag", "Ag", "Ag", "Ag", "Ag", "Ag", "Ag", "Ag", "Ag", "Ag", "Ag", "Ag", "Ag", "Ag", "Ag", "Ag", "Ag", "Ag", "Ag", "Ag"], "positions_angstrom": [[-10.278, -10.097, 5.958], [-4.418, 1.423, 5.958], [-7.348, -7.217, 5.958], [-10.278, -7.217, 5.958], [-13.208, -7.217, 5.958], [-4.418, -4.337, 5.958], [-7.348, -4.337, 5.958], [-10.278, -4.337, 5.958], [-1.488, -1.457, 5.958], [-4.418, -1.457, 5.958], [-7.348, -1.457, 5.958], [-8.814, -8.658, 5.5], [-11.744, -8.658, 5.5], [-5.885, -5.778, 5.5], [-8.814, -5.778, 5.5], [-11.744, -5.778, 5.5], [-2.955, -2.898, 5.5], [-5.885, -2.898, 5.5], [-8.814, -2.898, 5.5], [-0.025, -0.018, 5.5], [-2.955, -0.018, 5.5], [-5.885, -0.018, 5.5], [-8.789, -8.641, 8.303], [-11.719, -8.641, 8.303], [-5.859, -5.761, 8.303], [-8.789, -5.761, 8.303], [-11.719, -5.761, 8.303], [-2.93, -2.881, 8.303], [-5.859, -2.881, 8.303], [-8.789, -2.881, 8.303], [-5.859, 2.879, 8.303], [-2.93, -0.001, 8.303], [-5.859, -0.001, 8.303], [-10.254, -7.2, 9.175], [-13.184, -7.2, 9.175], [-7.324, -4.32, 9.175], [-10.254, -4.32, 9.175], [-7.324, -7.2, 9.175], [-4.395, -1.44, 9.175], [-7.324, -1.44, 9.175], [-4.395, -4.32, 9.175], [-10.254, -10.08, 9.175], [-4.395, 1.44, 9.175], [-1.465, -1.44, 9.175], [-10.252, -8.64, 10.86], [-13.184, -8.641, 10.86], [-7.322, -5.76, 10.86], [-10.254, -5.76, 10.86], [-7.321, -8.639, 10.86], [-4.392, -2.88, 10.86], [-7.324, -2.881, 10.86], [-4.394, -5.761, 10.86], [-1.462, -0.0, 10.86], [-4.393, -0.0, 10.859], [-7.323, 0.0, 10.86], [-8.784, -7.2, 11.696], [-11.719, -7.201, 11.699], [-5.855, -4.323, 11.699], [-8.789, -4.323, 11.697], [-5.857, -7.202, 11.699], [-2.926, -1.442, 11.696], [-5.857, -1.44, 11.697], [-8.788, -1.442, 11.701], [-8.785, -10.082, 11.701], [-11.718, -10.083, 11.698], [-5.856, 1.439, 11.698], [-8.793, -8.638, 13.445], [-11.714, -8.639, 13.446], [-5.862, -5.756, 13.441], [-8.788, -5.758, 13.441], [-11.713, -5.763, 13.444], [-2.931, -2.88, 13.443], [-5.859, -2.878, 13.446], [-8.782, -2.879, 13.444], [-5.858, 2.884, 13.443], [-2.929, 0.0, 13.44], [-5.857, 0.0, 13.44], [-10.257, -7.205, 14.088], [-13.182, -7.203, 14.114], [-7.315, -4.316, 14.094], [-10.249, -4.323, 14.099], [-7.329, -7.195, 14.105], [-4.402, -1.436, 14.097], [-7.323, -1.447, 14.096], [-4.393, -4.316, 14.108], [-10.25, -10.072, 14.092], [-4.385, 1.435, 14.103], [-1.464, -1.439, 14.087], [-11.962, -6.424, 16.46], [-14.093, -8.2, 16.463], [-16.222, -10.06, 16.363], [-18.363, -11.911, 16.443], [-20.506, -13.686, 16.46], [-22.593, -15.572, 16.374], [-15.971, -5.863, 16.408], [-18.12, -7.671, 16.405], [-14.331, -12.451, 16.426], [-16.472, -14.248, 16.422], [-18.64, -16.07, 16.369], [-9.94, -6.655, 18.41], [-12.083, -8.497, 18.473], [-14.239, -10.318, 18.432], [-16.351, -12.144, 18.422], [-18.475, -14.002, 18.443], [-20.614, -15.82, 18.432], [-13.976, -6.113, 18.454], [-16.107, -7.966, 18.417], [-18.199, -9.802, 18.425], [-20.354, -11.625, 18.482], [-22.509, -13.461, 18.421], [-11.96, -6.394, 20.514], [-14.09, -8.227, 20.514], [-16.221, -10.06, 20.514], [-18.352, -11.892, 20.514], [-20.483, -13.725, 20.514], [-22.614, -15.558, 20.514], [-15.955, -5.871, 20.514], [-18.086, -7.703, 20.514], [-14.357, -12.416, 20.514], [-16.488, -14.249, 20.514], [-18.618, -16.082, 20.514], [-9.962, -6.656, 22.552], [-12.093, -8.489, 22.552], [-14.224, -10.322, 22.552], [-16.354, -12.154, 22.552], [-18.485, -13.987, 22.552], [-20.616, -15.82, 22.552], [-13.957, -6.132, 22.552], [-16.088, -7.965, 22.552], [-18.219, -9.798, 22.552], [-20.35, -11.631, 22.552], [-22.48, -13.464, 22.552]]}, "structure_relaxed_by_DFT": {"cell_angstrom": [[-5.86, 2.88, 0.0], [-8.789, -11.52, 0.0], [0.0, 0.0, 28.052]], "elements": ["Ta", "Ta", "Ta", "Ta", "Ta", "Ta", "Ta", "Ta", "Ta", "Ta", "Ta", "N", "N", "N", "N", "N", "N", "N", "N", "N", "N", "N", "Ta", "Ta", "Ta", "Ta", "Ta", "Ta", "Ta", "Ta", "Ta", "Ta", "Ta", "N", "N", "N", "N", "N", "N", "N", "N", "N", "N", "N", "Ta", "Ta", "Ta", "Ta", "Ta", "Ta", "Ta", "Ta", "Ta", "Ta", "Ta", "N", "N", "N", "N", "N", "N", "N", "N", "N", "N", "N", "Ta", "Ta", "Ta", "Ta", "Ta", "Ta", "Ta", "Ta", "Ta", "Ta", "Ta", "N", "N", "N", "N", "N", "N", "N", "N", "N", "N", "N", "Ag", "Ag", "Ag", "Ag", "Ag", "Ag", "Ag", "Ag", "Ag", "Ag", "Ag", "Ag", "Ag", "Ag", "Ag", "Ag", "Ag", "Ag", "Ag", "Ag", "Ag", "Ag", "Ag", "Ag", "Ag", "Ag", "Ag", "Ag", "Ag", "Ag", "Ag", "Ag", "Ag", "Ag", "Ag", "Ag", "Ag", "Ag", "Ag", "Ag", "Ag", "Ag", "Ag", "Ag"], "positions_angstrom": [[-10.278, -10.097, 5.958], [-4.418, 1.423, 5.958], [-7.348, -7.217, 5.958], [-10.278, -7.217, 5.958], [-13.208, -7.217, 5.958], [-4.418, -4.337, 5.958], [-7.348, -4.337, 5.958], [-10.278, -4.337, 5.958], [-1.488, -1.457, 5.958], [-4.418, -1.457, 5.958], [-7.348, -1.457, 5.958], [-8.814, -8.658, 5.5], [-11.744, -8.658, 5.5], [-5.885, -5.778, 5.5], [-8.814, -5.778, 5.5], [-11.744, -5.778, 5.5], [-2.955, -2.898, 5.5], [-5.885, -2.898, 5.5], [-8.814, -2.898, 5.5], [-0.025, -0.018, 5.5], [-2.955, -0.018, 5.5], [-5.885, -0.018, 5.5], [-8.789, -8.641, 8.303], [-11.719, -8.641, 8.303], [-5.859, -5.761, 8.303], [-8.789, -5.761, 8.303], [-11.719, -5.761, 8.303], [-2.93, -2.881, 8.303], [-5.859, -2.881, 8.303], [-8.789, -2.881, 8.303], [-5.859, 2.879, 8.303], [-2.93, -0.001, 8.303], [-5.859, -0.001, 8.303], [-10.254, -7.2, 9.175], [-13.184, -7.2, 9.175], [-7.324, -4.32, 9.175], [-10.254, -4.32, 9.175], [-7.324, -7.2, 9.175], [-4.395, -1.44, 9.175], [-7.324, -1.44, 9.175], [-4.395, -4.32, 9.175], [-10.254, -10.08, 9.175], [-4.395, 1.44, 9.175], [-1.465, -1.44, 9.175], [-10.253, -8.64, 10.86], [-13.183, -8.64, 10.862], [-7.322, -5.76, 10.861], [-10.253, -5.76, 10.861], [-7.322, -8.64, 10.862], [-4.392, -2.88, 10.862], [-7.323, -2.88, 10.861], [-4.393, -5.76, 10.863], [-1.462, 0.0, 10.863], [-4.393, -0.0, 10.861], [-7.323, -0.0, 10.863], [-8.786, -7.2, 11.699], [-11.72, -7.201, 11.702], [-5.856, -4.32, 11.702], [-8.789, -4.32, 11.7], [-5.858, -7.2, 11.705], [-2.927, -1.44, 11.704], [-5.858, -1.44, 11.7], [-8.789, -1.44, 11.705], [-8.785, -10.08, 11.704], [-11.719, -10.08, 11.701], [-5.857, 1.44, 11.706], [-8.79, -8.639, 13.423], [-11.714, -8.64, 13.42], [-5.858, -5.756, 13.426], [-8.787, -5.761, 13.42], [-11.717, -5.764, 13.427], [-2.928, -2.881, 13.429], [-5.859, -2.88, 13.419], [-8.785, -2.881, 13.425], [-5.855, 2.882, 13.432], [-2.928, 0.001, 13.423], [-5.857, -0.004, 13.423], [-10.257, -7.205, 14.057], [-13.18, -7.204, 14.095], [-7.315, -4.319, 14.064], [-10.246, -4.328, 14.072], [-7.332, -7.192, 14.076], [-4.406, -1.436, 14.074], [-7.321, -1.451, 14.071], [-4.393, -4.313, 14.089], [-10.25, -10.071, 14.065], [-4.377, 1.431, 14.086], [-1.463, -1.439, 14.07], [-11.939, -6.464, 16.387], [-14.116, -8.164, 16.39], [-16.223, -10.063, 16.316], [-18.352, -11.959, 16.356], [-20.54, -13.655, 16.384], [-22.542, -15.624, 16.301], [-15.96, -5.893, 16.3], [-18.2, -7.6, 16.299], [-14.281, -12.501, 16.329], [-16.486, -14.22, 16.325], [-18.68, -16.033, 16.309], [-9.93, -6.667, 18.303], [-12.082, -8.502, 18.365], [-14.247, -10.318, 18.336], [-16.341, -12.15, 18.318], [-18.481, -14.002, 18.346], [-20.616, -15.824, 18.345], [-13.98, -6.114, 18.356], [-16.134, -7.957, 18.309], [-18.202, -9.802, 18.321], [-20.36, -11.622, 18.37], [-22.521, -13.456, 18.316], [-11.962, -6.392, 20.368], [-14.093, -8.225, 20.368], [-16.224, -10.058, 20.368], [-18.355, -11.89, 20.368], [-20.485, -13.723, 20.368], [-22.616, -15.556, 20.368], [-15.958, -5.868, 20.368], [-18.088, -7.701, 20.368], [-14.359, -12.414, 20.368], [-16.49, -14.247, 20.368], [-18.621, -16.08, 20.368], [-9.965, -6.654, 22.406], [-12.096, -8.487, 22.406], [-14.226, -10.319, 22.406], [-16.357, -12.152, 22.406], [-18.488, -13.985, 22.406], [-20.619, -15.818, 22.406], [-13.96, -6.13, 22.406], [-16.091, -7.963, 22.406], [-18.221, -9.796, 22.406], [-20.352, -11.628, 22.406], [-22.483, -13.461, 22.406]]}, "run_times": ["search of a film's placings with PET-MAD (132 atoms): 50 s on 16 vCPUs (AMD EPYC).", "r²SCAN+rVV10 relaxation of a slab, 5 runs (44 to 132 atoms): 55 to 301 s each on 16 vCPUs (AMD EPYC)."]}